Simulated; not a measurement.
{"formula": "Ba3Sc2O5Se", "space_group": "P4/mmm", "property": "lattice thermal conductivity", "of": {"temperature_K": 600}, "method": {"name": "the phonons' Boltzmann equation with three-phonon, four-phonon and isotope scattering, and wave-like tunnelling between branches, on forces from r²SCAN", "program": "The DFT code, phono3py 4.13 and FourPhonon 1.3, with our own scripts for the force constants", "known_error": "In our test of r²SCAN near 300 K on 7 crystals with such strongly damped phonons, it was typically a factor of 1.4 from the measured value, and mostly too low."}, "notes": ["The crystal is taken as perfectly ordered, and any mixing of its elements on one kind of site, as in a solid solution, would usually lower the conductivity, and greatly if their masses differ widely.", "The conductivity is a mean over directions, for the perfect lattice as it is at 0 K, whether or not that survives to this temperature.", "The force constants were fitted to the forces in 80 randomly displaced supercells, with Born charges found by perturbation theory with r²SCAN.", "The strongest bonds set the cubic forces' share, which says little of a loosely held atom.", "The carriers' medians are weighted by the heat that each mode carries, and that of the free path needn't be the product of the other two. These medians follow whichever modes still carry the heat, so more scattering can raise them.", "The carriers' speed along a direction is only its part that way, and the figures that name no direction are of the mean.", "Branches are counted from the lowest at each wavevector.", "The phonons' mesh has 845 wavevectors, and a listed mode's share of the heat is that of all its equivalent wavevectors together. The modes nearest Γ also stand for the longer waves that the mesh misses, so their shares, and those of the lowest frequencies, depend on the mesh. The four-phonon rates are sampled at random, so the lifetime and share of a mode that is scattered mostly that way can be far off.", "Tunnelling between branches is in the conductivity, and is left out of the shares of the heat and of the medians.", "The grains' walls are taken to scatter every phonon. The values by axis within one grain have the bulk crystal's tunnelling.", "An element's sites are numbered in the order in which the structure lists them.", "Wavevectors q are in the reciprocal axes of the conventional cell.", "The remaining notes are on the crystal's structure and ground state.", "The gap in r²SCAN is typically 20 to 30% too narrow, by our tests."], "caution": "Some of these results are doubtful; see the notes after them.", "values": {"conductivity_W_per_m_K": 1.9, "conductivity_by_axis_W_per_m_K": {"a": 2.4, "b": 2.4, "c": 0.94}, "isotopically_pure_conductivity_W_per_m_K": 1.9, "conductivity_in_100_nm_grains_W_per_m_K": 1.7, "conductivity_by_axis_within_one_100_nm_grain_W_per_m_K": {"a": 2.2, "b": 2.2, "c": 0.78}, "frequency_below_which_heat_is_carried_in_100_nm_grains_cm-1": {"50%": 98, "90%": 370}, "percent_of_heat_by_the_lowest_three_branches_in_100_nm_grains": 35, "lattice_thermal_diffusivity_mm2_per_s": 0.88, "isochoric_heat_capacity_MJ_per_m3_K": 2.18, "heat_carriers": {"median_free_path_nm": 3.2, "median_speed_km_per_s": 2.5, "median_lifetime_ps": 2.3, "percent_of_heat_capacity_that_carries_half_the_heat": 4.0}, "heat_carriers_along_the_best_direction": {"median_speed_km_per_s": 2.1, "median_lifetime_ps": 1.9, "percent_of_heat_capacity_that_carries_half_the_heat": 2.7}, "heat_carriers_along_the_worst_direction": {"median_speed_km_per_s": 1.8, "median_lifetime_ps": 7.0, "percent_of_heat_capacity_that_carries_half_the_heat": 0.17}, "frequency_below_which_heat_is_carried_cm-1": {"50%": 79, "90%": 346}, "percent_of_heat_by_frequency_cm-1": {"0 to 50": 33, "50 to 100": 24, "100 to 150": 6, "150 to 200": 3, "200 to 250": 8, "250 to 300": 8, "300 to 350": 8, "350 to 400": 3, "400 to 450": 3, "over 450": 4}, "percent_of_heat_by_branch": {"1": 12, "2": 16, "3": 15, "4": 5, "5": 4, "6": 2, "7 to 33": 46}, "modes_that_carry_the_most_heat": [{"branch": 3, "at": "q = (1/13, 0, 0)", "equivalent_wavevectors": 4, "frequency_cm-1": 33, "speed_km_per_s": 5.2, "lifetime_ps": 17, "percent_of_heat": 5.4}, {"branch": 1, "at": "q = (1/13, 0, 1/5)", "equivalent_wavevectors": 8, "frequency_cm-1": 22, "speed_km_per_s": 2.5, "lifetime_ps": 27, "percent_of_heat": 3.1}, {"branch": 3, "at": "q = (0, 0, 1/5)", "equivalent_wavevectors": 2, "frequency_cm-1": 24, "speed_km_per_s": 4.0, "lifetime_ps": 30, "percent_of_heat": 2.6}, {"branch": 2, "at": "q = (1/13, 0, 0)", "equivalent_wavevectors": 4, "frequency_cm-1": 23, "speed_km_per_s": 3.6, "lifetime_ps": 16, "percent_of_heat": 2.4}, {"branch": 3, "at": "q = (1/13, 0, 1/5)", "equivalent_wavevectors": 8, "frequency_cm-1": 40, "speed_km_per_s": 4.4, "lifetime_ps": 4.2, "percent_of_heat": 1.6}, {"branch": 2, "at": "q = (1/13, 0, 1/5)", "equivalent_wavevectors": 8, "frequency_cm-1": 27, "speed_km_per_s": 3.2, "lifetime_ps": 7.8, "percent_of_heat": 1.6}, {"branch": 2, "at": "q = (1/13, 1/13, 0)", "equivalent_wavevectors": 4, "frequency_cm-1": 23, "speed_km_per_s": 2.5, "lifetime_ps": 25, "percent_of_heat": 1.5}, {"branch": 5, "at": "q = (2/13, 1/13, 1/5)", "equivalent_wavevectors": 16, "frequency_cm-1": 75, "speed_km_per_s": 3.6, "lifetime_ps": 3.8, "percent_of_heat": 1.5}], "heat_capacity_weighted_anharmonic_linewidth_percent_of_frequency": 5.4, "cubic_forces_at_classical_thermal_displacements_percent_of_harmonic": 20, "four_phonon_percent_of_heat_carrying_phonons_scattering": 18, "tunnelling_percent_of_conductivity": 18}, "structure": {"cell": {"a": 4.169, "c": 11.54}, "sites": [["Ba", "1a", 0, 0, 0], ["Ba", "2g", 0, 0, 0.3431], ["Sc", "2h", 0.5, 0.5, 0.1713], ["O", "1c", 0.5, 0.5, 0], ["O", "4i", 0, 0.5, 0.195], ["Se", "1d", 0.5, 0.5, 0.5]], "relaxed_in": "r²SCAN", "starting_structure": "a calculated one, made by putting other elements into a structure from the Materials Project or the Crystallography Open Database and relaxing it with the learned potential PET-OMat"}, "ground_state": {"method": "r²SCAN", "program": "dft", "energy_above_hull_meV_per_atom": 0, "magnetic_order": "none"}, "notes_on_the_results": {"notes": ["The conductivity would be 21% higher without four-phonon scattering, and 1% lower in the relaxation-time approximation.", "Our own correction for the longest sound waves, which phono3py's mesh samples poorly, gives 8% of the conductivity.", "Tunnelling isn't calculated again for the mean values without four-phonon scattering, with one isotope of each element and in grains, but is held at 0.34 W/(m K).", "By the fitted force constants, the lowest optical mode at Γ is 66 cm⁻¹, moving the atoms mostly perpendicular to c, with 85% of its kinetic energy on Ba (85% on Ba2); and the lowest mode of the waves that double the cell, at Z, is 30 cm⁻¹, moving the atoms mostly perpendicular to c, with 73% of its kinetic energy on Ba (39% on Ba2 and 33% on Ba1), 15% on Sc and 12% on O. Under 40 cm⁻¹ the fit can be off by tens of cm⁻¹, and can hide a weak instability.", "At 600 K its phonons are strongly damped. Heat then also shifts their frequencies, which is left out, and can change the value by a third or more.", "A separate calculation of its harmonic spectrum, by frozen waves, found no imaginary mode at its own wavevectors."]}, "run_times": {"this_property": ["Drawing of randomly displaced supercells: 1 s on 4 vCPUs (Intel Xeon).", "r²SCAN single point, 68 runs: from 11 s (44 atoms, 3 k-points) to 36 s (33 atoms, 12 k-points) on 4 vCPUs (AMD EPYC), summing to 25 min.", "r²SCAN single point, 16 runs: from 8 s (44 atoms, 2×2×2 k-mesh) to 17 s (55 atoms, 2×2×2 k-mesh) on 16 vCPUs (AMD EPYC), summing to 3.5 min.", "r²SCAN DFPT permittivity and Born charges with their ground state (11 atoms, 50 k-points, further k-points of its own for the field's response): 20 s on 4 vCPUs (AMD EPYC 9R05).", "phono3py and FourPhonon, phonon Boltzmann transport with three-phonon scattering and randomly sampled four-phonon processes, after a fit of force constants to given forces (11 atoms, 845 three-phonon q-points): 3.0 min on 16 vCPUs (AMD EPYC).", "Together these used 3.4 vCPU-hours."]}}